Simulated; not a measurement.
{"formula": "La5Sn3", "space_group": "I4/mcm", "property": "relaxed structure and formation energy", "method": {"name": "r²SCAN", "program": "dft", "known_error": "On alloys and other crystals with few anions or none in our tests, it missed measured formation enthalpies by 0.05 eV per atom and volumes by 1.5% on average. Its competing phases and elements may have used one too. Put on one zero, their energies agreed within 0.13 meV per atom in nine of ten, but about one magnetic run in fifty ended in another state."}, "notes": ["A learned potential took the relaxation's first steps, and DFT finished it. No distortion of lower symmetry was looked for, except any that an order of spins or orbitals brings, so the crystal may be unstable against one.", "The values with spin–orbit coupling rest on a further run, with no atom moved and the spins started along c. All the others leave it out.", "The hull is built from a list of measured and predicted phases of these elements, in the same method. Most of those were relaxed by a learned potential and then loosely by DFT, which in a few left the potential's cell as it was.", "The states at the Fermi level are averaged over about 0.1 eV.", "A label such as La1 counts that element's sites, in the structure's order.", "The formation energy is relative to double hcp La and grey Sn.", "r²SCAN puts grey tin, the reference for Sn, about 0.1 eV per atom too far below white tin, the metal (against the real difference in Mehl et al., arXiv:2010.07168). So a metal's formation energy can be about 0.1 eV too high for each Sn atom, as our fit to measured intermetallics also finds, with a wide scatter. That changes its energy above the hull only where elemental Sn is a competing phase.", "r²SCAN can give a metal moments that are too large, or that the real one lacks, and can choose the wrong order."], "structure": {"cell": {"a": 12.849, "c": 6.47}, "sites": [["La", "4b", 0, 0.5, 0.25], ["La", "16k", 0.0833, 0.2152, 0], ["Sn", "4a", 0, 0, 0.25], ["Sn", "8h", 0.1602, 0.6602, 0]], "relaxed_in": "r²SCAN", "before_relaxation": {"source": "a calculated one from the Materials Project", "space_group": "I4/mcm", "cell": {"a": 12.854, "c": 6.454}, "sites": [["La", "4b", 0, 0.5, 0.25], ["La", "16k", 0.0834, 0.2155, 0], ["Sn", "4a", 0, 0, 0.25], ["Sn", "8h", 0.1598, 0.6598, 0]]}}, "values": {"formation_energy_eV_per_atom": -0.832, "energy_above_hull_meV_per_atom": 0, "cohesive_energy_eV_per_atom": 4.51, "band_gap_eV": 0.0, "states_at_fermi_level_per_eV_per_atom": 0.83, "unenhanced_sommerfeld_coefficient_mJ_per_K2_per_mol_of_atoms": 1.96, "density_g_per_cm3": 6.53, "volume_Å3_per_atom": 33.38, "magnetic_order": "ferromagnetic", "kind_of_order_is_decided_in_this_method": true, "net_moment_μB_per_formula_unit": 3.3, "formation_energy_with_spin_orbit_eV_per_atom": -0.835, "band_gap_with_spin_orbit_eV": 0.0, "states_at_fermi_level_with_spin_orbit_per_eV_per_atom": 0.84, "dimensions_of_bonding": 3, "is_polar": false, "nearest_neighbours_Å": {"La–La": 3.24, "Sn–Sn": 3.24, "La–Sn": 3.33}, "neighbours": {"La1": "10 La (2 at 3.24 and 8 at 4.14 Å) and 4 Sn at 3.33 Å", "La2": "6 Sn at 3.37 to 3.74 Å and 9 La at 3.66 to 4.19 Å", "Sn1": "2 Sn at 3.24 Å and 8 La at 3.38 Å", "Sn2": "10 La at 3.33 to 3.74 Å"}, "lowest_mixture_of_other_formulas": [{"formula": "La2Sn", "space_group": "Pnma", "share_of_atoms": 0.562, "formation_energy_eV_per_atom": -0.738, "structure_is_from": "Alexandria"}, {"formula": "La4Sn3", "space_group": "I-43d", "share_of_atoms": 0.438, "formation_energy_eV_per_atom": -0.931, "structure_is_by_analogy": true}], "energy_above_that_mixture_meV_per_atom": -10}, "notes_on_the_results": {"notes": ["Another structure of this formula, one from the Materials Project in space group P6_3/mcm, lies 1 meV per atom above the crystal, which counts as a tie, and its volume is about 4% larger.", "The relaxed crystal is itself among the listed phases, one from the Materials Project, and the Materials Project or the COD lists a sample in its space group."]}, "run_times": {"relaxation_and_ground_state": ["r²SCAN single point, 2 runs (16 atoms): 14 s (81 k-points, light settings) and 53 s (24 k-points, spin-polarised) on 4 vCPUs (AMD EPYC).", "r²SCAN single point, 11 runs (spin-polarised): from 16 s (16 atoms, 96 k-points, light settings) to 60 s (32 atoms, 48 k-points, light settings) on 16 vCPUs, summing to 6.3 min.", "r²SCAN relaxation, 2 runs (spin-polarised): 56 s (32 atoms, 32 k-points, 4 steps) and 60 s (16 atoms, 81 k-points, 7 steps) on 16 vCPUs (AMD EPYC).", "r²SCAN single point, 2 runs (16 atoms, 81 k-points, spin-polarised, light settings): 49 to 95 s each on 16 vCPUs (AMD EPYC).", "r²SCAN single point with band energies (16 atoms, 160 k-points, bands at 67 k-points, spin-polarised): 61 s on 16 vCPUs (AMD EPYC).", "r²SCAN single point with density of states (16 atoms, 45 k-points, 360-point k-mesh for the density of states, spin-polarised): 48 s on 16 vCPUs (Intel Xeon).", "r²SCAN+SOC single point with density of states (16 atoms, 45 k-points, 360-point k-mesh for the density of states): 6.2 min on 16 vCPUs (AMD EPYC).", "Together these used 5.0 vCPU-hours."]}}